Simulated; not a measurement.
{"formula": "BaMg2Sb2", "space_group": "P-3m1", "property": "Seebeck coefficient against doping and temperature", "of": {"carriers": "holes"}, "method": {"name": "Boltzmann equation at a constant relaxation time, on HSE06's bands with spin–orbit coupling, as our own script fitted them to its levels and r²SCAN's", "program": "The DFT code and BoltzTraP2 26.3.1", "known_error": "In our tests on 16 doped crystals with gaps under 1 eV in r²SCAN, it missed 66 measured coefficients by 20 μV/K in the median, and nine in ten by under 70. Our checks add no k-points between the lines that a note describes, so a value can occasionally be off by several times what they show, above all where many bands cross near an edge, as in a supercell."}, "notes": ["Each mass is that of one parabolic band with as many holes and the same conductivity or Seebeck coefficient.", "The values without an axis are for grains of all orientations side by side.", "While one sign of carrier conducts, the coefficient depends on how the relaxation time changes with energy, and not on its length. The second set of values has scattering in proportion to the density of states, which in doped crystals missed measurements by more, nearly always falling short, and sometimes had the wrong sign.", "Doping only moves the Fermi level in the static crystal's bands, which is crude at 10²¹ per cm³. Phonon drag and polarons are left out, and whether the crystal can be so doped or so heated isn't calculated.", "The remaining notes are on the crystal's structure and ground state.", "Without spin–orbit coupling, a narrow gap in r²SCAN+rVV10 of a compound of Sb, Te, Hg or Tl can be too wide as well as too narrow.", "With spin–orbit coupling a gap in r²SCAN+rVV10 is usually too narrow, so it needn't be nearer the real one than the gap without."], "caution": "Some of these results are doubtful; see the notes after them.", "values": {"net_doping_per_cm3": [1e+18, 1e+19, 1e+20, 1e+21], "seebeck_coefficient_microvolt_per_K": {"300 K": [417, 233, 88, 27], "600 K": [526, 331, 155, 57], "900 K": [580, 393, 208, 85]}, "seebeck_coefficient_with_scattering_by_density_of_states_microvolt_per_K": {"300 K": [327, 156, 49, 2], "600 K": [446, 255, 95, 5], "900 K": [506, 314, 135, 14]}, "seebeck_coefficient_by_axis_microvolt_per_K": {"a": {"300 K": [409, 227, 87, 27], "600 K": [522, 328, 154, 57], "900 K": [575, 391, 207, 86]}, "c": {"300 K": [439, 248, 90, 28], "600 K": [535, 338, 158, 57], "900 K": [592, 398, 210, 84]}}, "conductivity_over_relaxation_time_1e18_per_ohm_m_s": {"300 K": [0.071, 0.7, 6.5, 44], "600 K": [0.065, 0.65, 6.1, 43], "900 K": [0.06, 0.59, 5.6, 42]}, "conductivity_over_relaxation_time_by_axis_1e18_per_ohm_m_s": {"a": {"300 K": [0.079, 0.75, 6.8, 45], "600 K": [0.069, 0.68, 6.3, 44], "900 K": [0.063, 0.62, 5.8, 43]}, "c": {"300 K": [0.056, 0.58, 6.0, 42], "600 K": [0.058, 0.58, 5.7, 41], "900 K": [0.055, 0.54, 5.3, 40]}}, "undoped_seebeck_coefficient_microvolt_per_K": {"600 K": -140, "900 K": -116}, "undoped_seebeck_coefficient_with_scattering_by_density_of_states_microvolt_per_K": {"600 K": 422, "900 K": 238}, "undoped_seebeck_coefficient_by_axis_microvolt_per_K": {"a": {"600 K": -302, "900 K": -243}, "c": {"600 K": 637, "900 K": 491}}, "undoped_conductivity_over_relaxation_time_1e18_per_ohm_m_s": {"600 K": 0.00011, "900 K": 0.0088}, "undoped_conductivity_over_relaxation_time_by_axis_1e18_per_ohm_m_s": {"a": {"600 K": 0.00014, "900 K": 0.011}, "c": {"600 K": 5.9e-05, "900 K": 0.0045}}, "undoped_carriers_of_each_sign_per_cm3": {"600 K": 800000000000000.0, "900 K": 6.7e+16}, "fermi_level_below_the_valence_band_top_eV": {"300 K": [-0.05, 0.02, 0.13, 0.44], "600 K": [-0.17, -0.05, 0.11, 0.43], "900 K": [-0.32, -0.14, 0.07, 0.4]}, "conductivity_mass_in_electron_masses": {"300 K": [0.4, 0.4, 0.43, 0.64], "600 K": [0.43, 0.43, 0.46, 0.65], "900 K": [0.47, 0.48, 0.5, 0.68]}, "seebeck_mass_in_electron_masses": {"300 K": [0.55, 0.59, 0.66, 0.91], "600 K": [0.64, 0.65, 0.69, 0.96], "900 K": [0.7, 0.71, 0.74, 1.0]}, "highest_power_factor_over_relaxation_time_1e10_W_per_m_K2_s": {"300 K": 5.3, "600 K": 15, "900 K": 30}, "doping_at_that_power_factor_per_cm3": {"300 K": 6e+19, "600 K": 2e+20, "900 K": 1e+21}, "seebeck_coefficient_at_that_power_factor_microvolt_per_K": {"300 K": 118, "600 K": 129, "900 K": 85}, "with_a_coefficient_of_at_least_100_microvolt_per_K": {"highest_power_factor_over_relaxation_time_1e10_W_per_m_K2_s": {"900 K": 30}, "doping_at_that_power_factor_per_cm3": {"900 K": 6e+20}, "seebeck_coefficient_at_that_power_factor_microvolt_per_K": {"900 K": 101}}, "gap_of_these_bands_eV": 1.14}, "structure": {"cell": {"a": 4.773, "c": 8.145}, "sites": [["Ba", "1a", 0, 0, 0], ["Mg", "2d", "1/3", "2/3", 0.3764], ["Sb", "2d", "1/3", "2/3", 0.7316]], "relaxed_in": "r²SCAN+rVV10", "starting_structure": "a measured one from the Crystallography Open Database"}, "ground_state": {"method": "r²SCAN+rVV10", "program": "dft", "energy_above_hull_meV_per_atom": 0, "magnetic_order": "none"}, "notes_on_the_results": {"notes": ["The bands are r²SCAN's, corrected by a fit to HSE06's own levels at 48 k-points. Near the edges the fit misses a point that is left out of it by about 2 meV, on average.", "The bands have a gap of 1.14 eV, against a gap of 0.99 eV in r²SCAN with spin–orbit coupling.", "Within 0.3 eV of their top, the valence bands have maxima at Γ (one valley) and at Γ (one valley, 0.04 eV lower).", "The sums count the calculated bands' states within 1.2 eV of the band edges, with BoltzTraP2's limit on the Fermi function's argument (fd._FD_XMAX) set to 60. For the second set, our script finds the mean squared velocity at each energy in bins of 0.005 meV, on up to eight randomly shifted k-meshes.", "BoltzTraP2 interpolated the bands from 1,760 k-points that symmetry leaves distinct, and misses further points near the edges by about 1 meV. The crystal's lattice planes lie up to 8.1 Å apart, so each k-point near a band edge was put on a line of 16 across the zone, at right angles to those planes. As a check, the sums were repeated with lines of half as many, and with a Fourier series that is smoother from one line to the next, each time with other random shifts. That changes the given tables of Seebeck coefficients and conductivities by 3% or less, with a coefficient's size taken as at least 86 μV/K and at most 500.", "The undoped values hang on the gap, and the coefficient above all on the assumption that electrons and holes have the same relaxation time. At 600 and 900 K the two sets disagree even in its sign, so the bands alone don't settle it. At 600 and 900 K they hold only for a perfect crystal, since a real one's defects can outnumber so few carriers. At 300 K so few carriers cross the gap that they aren't given.", "The highest power factor is sought among the dopings of 10¹⁷ to 10²¹ per cm³ that give the coefficient the carriers' own sign, and leave the Fermi level within 0.5 eV of the gap. At 900 K it is still rising at one of those limits. At 900 K its coefficient is under 100 μV/K in size, so the carriers' own conduction of heat would leave a poor thermoelectric.", "The remaining notes are on the crystal's structure and ground state.", "Learned potentials relaxed some other structures of this formula and put them higher, and DFT didn't calculate them, so one may still be lower."]}, "run_times": {"this_property": ["r²SCAN single point, 2 runs (5 atoms): 6 s (75 k-points) and 9 s (288 k-points) on 4 vCPUs.", "r²SCAN single point with band energies, 3 runs (5 atoms, 75 k-points): from 7 s (bands at 18 k-points) to 12 s (bands at 68 k-points) on 4 vCPUs (AMD EPYC), summing to 30 s.", "r²SCAN+SOC single point with band energies, 11 runs (5 atoms, 75 k-points): from 10 s (bands at 38 k-points) to 23 s (bands at 213 k-points) on 16 vCPUs, summing to 3.3 min.", "r²SCAN+SOC single point with band energies, 2 runs (5 atoms, 75 k-points): 14 s (bands at 9 k-points) and 16 s (bands at 24 k-points) on 4 vCPUs (AMD EPYC).", "Gaussian-process model of a hybrid's correction to the bands, 3 runs: 1 s each on 4 vCPUs (AMD EPYC), summing to 3 s.", "HSE06+SOC single point with band energies, 2 runs (5 atoms, 48 k-points, light settings): 53 s (bands at 17 k-points) and 62 s (bands at 22 k-points) on 16 vCPUs (AMD EPYC).", "BoltzTraP2, band interpolation and Boltzmann transport, 3 runs (5 atoms, 6 bands): from 41 s to 79 s (both of those: 1,760 irreducible k-points) on 4 vCPUs (AMD EPYC), summing to 2.8 min.", "BoltzTraP2, band interpolation and search for valleys (5 atoms, 6 bands, 425 irreducible k-points): 16 s on 4 vCPUs (AMD EPYC).", "Together these used 1.7 vCPU-hours."]}}